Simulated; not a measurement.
{"material": "amorphous SiO₂/largely crystalline HfO₂ with an oxide layer of 75% Sn and 25% Mo", "family": "dipole layers between amorphous silica and largely crystalline hafnia", "design": {"dopant": "Sn", "codopant": "Mo", "share": 25}, "added_cations_1e14_per_cm2": {"Mo": 1.81, "Sn": 5.44}, "method": "Learned potentials made this structure. NEP89 quenched the two films, and PET-MAD relaxed them, and then, with every mass set to 25 u, melted the middle of the stack at 5000 K, held it at 3200 K for 4.5 ps, cooled it to 1400 K in 9 ps and then to 100 K, and relaxed it. r²SCAN at 500 eV (PAW, Γ point, dipole correction) then relaxed it for up to 12 steps, towards 0.12 eV/Å. Atoms tagged 0 stayed where the potentials put them, and those tagged 2 moved as one body. The undoped stacks' and crystalline oxides' values were calculated beforehand in the DFT code, with the same PAW files. A threshold shift is the vacuum step of a blank, which is the same stack with a layer of HfO₂, less this stack's.", "check_against_measurements": "This method missed its check: for six elements, differences between mean shifts were 0.32 V off, where 0.25 was allowed and predicting no change gives 0.44. That supports a large change's direction, and not its size. The other quantities are unchecked. No measured shift was compared for Mo. No measured shift was compared for Sn.", "limits": "There is no silicon channel, gate metal or fixed charge, and the layer was put at the interface by hand. The potentials have no explicit long-range electrostatics. PET-MAD's energies favour large dipoles more than r²SCAN's do, so it probably exaggerates differences between layers. The slab's free faces can set its gap. The melt's height is fixed by an assumed volume for each oxide, which the added thickness mostly repeats.", "note": "This is one small glass. Its step scatters from glass to glass by 0.6 to 1.2 V, depending on the layer, so only the mean of many is a prediction. A state's shares are as the DFT code divides it among the atoms, and another division would give other shares.", "zero_of_the_shifts": "The blank only adds HfO₂ to HfO₂, which should shift nothing, yet its vacuum step lies 0.26 ± 0.05 V from that of the stack with no layer, for an unknown cause. So the zero of these shifts is unsure by about that much, and those from the blank were mostly more negative than the measured ones. This layer's mean shift is negative from the blank and positive from the stack with no layer, so the calculation doesn't show which way it moves a threshold.", "threshold_shift_of_all_cells_V": {"mean": -0.128, "standard_error": 0.074, "cells": 120, "mean_from_the_stack_with_no_layer": 0.146}, "r2SCAN": {"vacuum_step_hafnia_less_silica_eV": -1.97, "slab_gap_eV": 3.315, "highest_filled_state_shares": {"O": 0.96, "Si": 0.0, "Hf": 0.01, "Sn": 0.03, "Mo": 0.0}, "lowest_empty_state_shares": {"O": 0.52, "Si": 0.01, "Hf": 0.05, "Sn": 0.2, "Mo": 0.23}, "threshold_shift_V": 0.377, "largest_force_left_eV_per_angstrom": 0.113, "dopants": {"Mo": {"effective_coordination_number": 3.79, "oxygen_bond_angstrom": 1.759, "share_of_its_oxygens_on_Si": 0.12, "share_of_its_oxygens_on_Hf": 0.62}, "Sn": {"effective_coordination_number": 4.41, "oxygen_bond_angstrom": 1.995, "share_of_its_oxygens_on_Si": 0.24, "share_of_its_oxygens_on_Hf": 0.52}}, "Si_O_Si_bridges": 45, "oxygens_on_one_Si": 6, "O_O_bonds": 0}, "structure_from_the_learned_potentials": {"cell_angstrom": [10.5, 10.5, 30.0], "elements": "O O O Si O Si O Si O O O Si Si O Si O Si O O Si O O O Si Si O O O Si Si O Si O Si O Si O Si O Si O O Si O Si O O O O Si O O O O O O O O O O Si O Si O Si O O O O O Si O O O O O Hf O Hf Hf Hf Hf O O O O Hf O O Hf O O Hf O O Hf O O Hf O O O Hf O O O O Hf O Hf Hf O O O Hf O Hf O Hf O Hf O O Hf O O O O O O O O O O Hf Hf O Hf O Hf O O Hf O O Sn O O Sn Sn O O O O Mo Sn Sn O O Sn O O O O Mo O O O O O", "tags": "00010110010111000001011011011100011010101001101101001010110000110101000111112111221121212222221222112111212122122211121211122221211211212212211211111111111111111111111111", "positions_angstrom": [[5.747, 2.725, 7.752], [1.735, 3.892, 5.783], [0.318, 4.396, 7.93], [6.213, 3.118, 9.215], [6.294, 5.914, 7.612], [3.678, 4.585, 10.53], [2.459, 4.598, 9.47], [0.259, 4.372, 6.302], [9.318, 0.576, 5.521], [8.75, 5.182, 12.436], [5.131, 6.697, 5.516], [9.72, 8.895, 11.291], [0.931, 5.082, 9.304], [1.367, 1.663, 11.61], [8.843, 1.992, 6.182], [10.344, 5.91, 5.899], [7.461, 5.685, 8.714], [9.013, 8.357, 6.161], [1.593, 8.544, 7.885], [6.581, 9.006, 11.091], [6.5, 4.325, 5.561], [5.702, 8.958, 9.726], [10.032, 10.199, 12.239], [5.953, 2.95, 6.163], [1.493, 8.184, 9.421], [6.073, 7.742, 11.971], [3.918, 0.04, 8.748], [0.117, 4.87, 10.715], [10.155, 5.781, 12.004], [4.229, 8.96, 9.085], [9.634, 3.344, 5.692], [9.035, 6.769, 6.363], [1.346, 0.962, 8.554], [2.865, 2.147, 12.07], [6.064, 5.101, 12.398], [6.416, 5.857, 5.982], [0.361, 9.061, 10.144], [2.049, 9.017, 6.403], [6.521, 1.848, 10.155], [10.226, 0.905, 8.585], [6.96, 6.312, 10.108], [4.352, 7.884, 7.855], [3.193, 3.701, 6.511], [0.99, 6.678, 9.303], [5.85, 6.276, 11.335], [0.735, 9.336, 5.545], [2.978, 8.463, 10.029], [4.285, 6.064, 10.86], [9.304, 1.963, 7.751], [5.73, 1.354, 11.513], [8.743, 6.346, 7.936], [9.842, 10.011, 7.858], [9.428, 2.269, 12.666], [4.4, 3.028, 5.598], [8.179, 8.975, 10.786], [3.531, 5.275, 6.992], [4.966, 3.869, 9.879], [4.112, 1.406, 11.304], [7.236, 1.981, 5.846], [2.794, 10.474, 6.51], [9.833, 9.723, 6.258], [7.792, 6.409, 5.408], [10.295, 1.227, 11.675], [6.256, 2.29, 12.725], [3.943, 6.858, 6.618], [9.772, 1.208, 10.127], [7.516, 4.09, 9.031], [9.981, 7.387, 11.828], [2.828, 7.73, 5.805], [3.059, 2.506, 7.633], [2.815, 0.906, 7.863], [6.205, 10.364, 11.856], [4.173, 2.442, 18.823], [2.55, 3.837, 17.055], [9.303, 2.677, 20.949], [4.614, 7.577, 18.696], [0.527, 5.542, 24.162], [5.945, 5.374, 20.432], [7.77, 4.899, 16.573], [9.415, 3.876, 19.284], [2.278, 8.207, 23.057], [7.525, 5.543, 24.162], [6.364, 8.901, 14.315], [5.747, 0.075, 20.802], [7.527, 6.796, 22.578], [3.076, 1.167, 16.25], [9.276, 8.206, 23.06], [5.711, 2.652, 20.92], [7.524, 4.072, 22.774], [5.773, 2.956, 23.064], [0.525, 9.322, 22.774], [9.274, 4.395, 24.589], [7.527, 0.291, 24.168], [7.524, 1.545, 22.586], [7.576, 8.028, 18.942], [0.526, 0.29, 24.168], [5.78, 9.644, 24.589], [2.276, 4.393, 24.591], [2.228, 3.632, 18.994], [6.317, 1.9, 16.793], [7.528, 9.324, 22.771], [5.81, 7.903, 20.935], [7.634, 6.564, 20.4], [0.505, 2.472, 18.952], [5.771, 1.588, 24.54], [0.15, 7.875, 18.813], [2.274, 6.836, 24.529], [0.439, 6.737, 20.372], [5.776, 6.838, 24.532], [4.024, 5.543, 24.16], [5.738, 3.859, 19.151], [4.022, 4.07, 22.772], [9.274, 9.642, 24.592], [9.277, 1.586, 24.54], [5.796, 9.137, 19.231], [9.233, 7.946, 20.956], [3.865, 5.394, 16.561], [2.273, 1.583, 24.542], [0.532, 1.226, 20.543], [5.773, 4.397, 24.586], [3.953, 1.137, 20.498], [4.205, 10.382, 18.814], [9.671, 5.599, 16.015], [2.274, 2.953, 23.067], [0.525, 6.795, 22.576], [4.026, 6.796, 22.576], [2.278, 9.641, 24.587], [9.291, 0.143, 20.558], [9.278, 6.836, 24.534], [7.518, 2.76, 19.14], [2.322, 7.382, 20.812], [0.526, 1.543, 22.585], [0.795, 5.028, 19.268], [7.977, 3.784, 14.725], [9.274, 2.955, 23.066], [4.167, 6.648, 20.345], [4.023, 1.544, 22.584], [5.778, 8.207, 23.058], [7.273, 0.136, 18.798], [4.028, 0.29, 24.167], [4.03, 9.323, 22.773], [2.357, 2.742, 20.884], [7.426, 1.287, 20.542], [0.526, 4.07, 22.774], [9.258, 5.394, 20.686], [2.68, 2.814, 15.228], [2.016, 6.3, 16.019], [3.01, 1.794, 13.608], [9.23, 9.198, 19.092], [4.701, 0.916, 17.214], [4.558, 7.119, 15.585], [0.674, 5.688, 13.306], [5.769, 9.469, 16.956], [5.746, 4.692, 17.199], [6.033, 8.1, 15.741], [8.176, 1.246, 17.228], [7.451, 3.804, 12.796], [0.802, 3.38, 14.907], [8.966, 3.2, 17.106], [9.595, 2.516, 14.746], [7.305, 6.861, 16.049], [7.965, 5.259, 18.557], [3.746, 5.032, 19.137], [0.076, 7.93, 14.912], [0.508, 6.323, 15.077], [9.725, 0.128, 17.831], [3.947, 4.33, 14.979], [2.176, 0.181, 20.555], [8.749, 0.908, 15.346], [3.086, 3.743, 11.78]]}, "structure_after_r2SCAN": {"cell_angstrom": [10.5, 10.5, 30.0], "elements": "O O O Si O Si O Si O O O Si Si O Si O Si O O Si O O O Si Si O O O Si Si O Si O Si O Si O Si O Si O O Si O Si O O O O Si O O O O O O O O O O Si O Si O Si O O O O O Si O O O O O Hf O Hf Hf Hf Hf O O O O Hf O O Hf O O Hf O O Hf O O Hf O O O Hf O O O O Hf O Hf Hf O O O Hf O Hf O Hf O Hf O O Hf O O O O O O O O O O Hf Hf O Hf O Hf O O Hf O O Sn O O Sn Sn O O O O Mo Sn Sn O O Sn O O O O Mo O O O O O", "tags": "00010110010111000001011011011100011010101001101101001010110000110101000111112111221121212222221222112111212122122211121211122221211211212212211211111111111111111111111111", "positions_angstrom": [[5.747, 2.725, 7.752], [1.735, 3.892, 5.783], [0.318, 4.396, 7.93], [6.282, 3.044, 9.215], [6.294, 5.914, 7.612], [3.706, 4.319, 10.637], [2.472, 4.256, 9.591], [0.259, 4.372, 6.302], [9.318, 0.576, 5.521], [8.817, 4.994, 12.436], [5.131, 6.697, 5.516], [9.796, 8.632, 11.327], [1.04, 4.951, 9.303], [1.594, 1.278, 11.513], [8.843, 1.992, 6.182], [10.344, 5.91, 5.899], [7.461, 5.685, 8.714], [9.013, 8.357, 6.161], [1.593, 8.544, 7.885], [6.647, 8.875, 11.07], [6.5, 4.325, 5.561], [5.779, 8.998, 9.694], [10.147, 9.961, 12.204], [5.953, 2.95, 6.163], [1.613, 8.068, 9.396], [5.911, 7.699, 11.911], [3.918, 0.04, 8.748], [0.134, 4.833, 10.654], [10.244, 5.576, 12.049], [4.286, 8.977, 9.076], [9.634, 3.344, 5.692], [9.035, 6.769, 6.363], [1.346, 0.962, 8.554], [3.044, 1.79, 12.06], [6.127, 5.129, 12.572], [6.416, 5.857, 5.982], [0.355, 8.746, 10.113], [2.049, 9.017, 6.403], [6.68, 1.738, 10.077], [10.226, 0.905, 8.585], [6.882, 6.231, 10.131], [4.352, 7.884, 7.855], [3.193, 3.701, 6.511], [1.39, 6.501, 9.237], [5.799, 6.177, 11.389], [0.735, 9.336, 5.545], [3.058, 8.46, 10.038], [4.238, 5.825, 10.989], [9.304, 1.963, 7.751], [5.954, 1.226, 11.457], [8.743, 6.346, 7.936], [9.842, 10.011, 7.858], [9.789, 2.026, 12.693], [4.4, 3.028, 5.598], [8.243, 8.639, 10.845], [3.531, 5.275, 6.992], [5.043, 3.692, 9.997], [4.34, 1.172, 11.278], [7.236, 1.981, 5.846], [2.794, 10.474, 6.51], [9.833, 9.723, 6.258], [7.792, 6.409, 5.408], [10.496, 0.971, 11.649], [6.417, 2.2, 12.668], [3.943, 6.858, 6.618], [9.843, 1.086, 10.154], [7.516, 4.09, 9.031], [10.134, 7.194, 12.005], [2.828, 7.73, 5.805], [3.059, 2.506, 7.633], [2.815, 0.906, 7.863], [6.502, 10.272, 11.852], [4.679, 1.683, 18.882], [3.062, 3.132, 17.12], [9.895, 1.865, 21.02], [5.161, 6.857, 18.768], [1.126, 4.689, 24.23], [6.538, 4.59, 20.451], [8.319, 4.342, 16.717], [10.002, 3.138, 19.389], [2.877, 7.353, 23.125], [8.125, 4.69, 24.23], [6.959, 8.106, 14.275], [6.336, -0.723, 20.868], [8.127, 5.942, 22.646], [3.614, 0.474, 16.182], [9.875, 7.353, 23.128], [6.287, 1.841, 20.954], [8.124, 3.218, 22.842], [6.372, 2.102, 23.132], [1.125, 8.468, 22.842], [9.874, 3.542, 24.657], [8.127, -0.563, 24.236], [8.123, 0.691, 22.654], [8.153, 7.313, 18.995], [1.126, -0.564, 24.236], [6.38, 8.79, 24.657], [2.875, 3.54, 24.66], [2.789, 2.872, 19.062], [6.763, 1.29, 17.001], [8.128, 8.471, 22.839], [6.416, 7.114, 20.987], [8.232, 5.81, 20.465], [1.068, 1.704, 19.002], [6.37, 0.734, 24.608], [0.742, 7.133, 18.863], [2.874, 5.982, 24.598], [1.021, 5.992, 20.444], [6.375, 5.985, 24.6], [4.624, 4.689, 24.228], [6.278, 3.072, 19.192], [4.622, 3.216, 22.84], [9.873, 8.788, 24.66], [9.877, 0.732, 24.608], [6.374, 8.396, 19.285], [9.823, 7.148, 21.02], [4.422, 4.655, 16.568], [2.873, 0.73, 24.611], [1.151, 0.455, 20.61], [6.373, 3.544, 24.654], [4.54, 0.349, 20.564], [4.783, 9.646, 18.855], [10.203, 5.032, 16.125], [2.873, 2.099, 23.135], [1.125, 5.941, 22.645], [4.626, 5.942, 22.645], [2.878, 8.787, 24.655], [9.931, -0.638, 20.448], [9.878, 5.983, 24.602], [8.127, 2.052, 19.225], [2.911, 6.603, 20.897], [1.125, 0.689, 22.653], [1.38, 4.276, 19.368], [8.281, 3.432, 14.774], [9.873, 2.101, 23.134], [4.766, 5.877, 20.402], [4.622, 0.69, 22.653], [6.378, 7.353, 23.126], [7.813, -0.558, 18.823], [4.628, -0.563, 24.235], [4.63, 8.469, 22.842], [2.929, 1.935, 20.95], [8.026, 0.522, 20.576], [1.125, 3.216, 22.843], [9.854, 4.606, 20.799], [3.048, 2.155, 15.284], [2.587, 5.482, 15.86], [3.169, 1.289, 13.565], [9.812, 8.459, 18.977], [5.17, 0.217, 17.252], [5.124, 6.382, 15.624], [0.793, 5.253, 13.291], [6.269, 8.836, 16.917], [6.312, 4.063, 17.31], [6.556, 7.435, 15.752], [8.653, 0.596, 17.2], [7.449, 3.778, 12.992], [1.179, 2.823, 15.022], [9.437, 2.56, 17.093], [9.904, 2.101, 14.704], [7.86, 6.302, 16.213], [8.605, 4.59, 18.677], [4.303, 4.262, 19.23], [0.719, 7.377, 15.142], [0.993, 5.728, 15.102], [10.123, -0.707, 17.571], [4.545, 3.5, 15.073], [2.771, -0.617, 20.605], [9.044, 0.471, 15.254], [3.207, 3.416, 11.895]]}, "run_times": ["melt and quench of 2 cells with the learned potential PET-MAD, 64 runs (170 atoms): 3,435 to 5,877 s each on 4 vCPUs (AMD EPYC, Intel Xeon).", "r²SCAN relaxation, 128 runs (170 atoms): 149 to 1,060 s each on 16 vCPUs (AMD EPYC, Intel Xeon).", "HSE06 single point, 3 runs (170 atoms): 478 to 799 s each on 16 vCPUs (AMD EPYC, Intel Xeon)."]}